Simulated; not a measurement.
{"formula": "Ca8In2Bi", "space_group": "Immm", "property": "magnetic ground state among collinear orders", "method": {"name": "r²SCAN", "program": "dft", "known_error": "On metals with no moment on V to Ni or in an f shell in our tests, it told rightly whether a magnet has a net moment or is an antiferromagnet in 4 of 7, gave moments to 7 of 18 that have no magnetic order, and made weak magnets' moments several times too large. Its competing phases and elements may have used any of our builds. Put on one zero, their energies agreed within 0.13 meV per atom in nine of ten, but about one magnetic run in fifty ended in another state."}, "notes": ["The moments are spins alone, and a site's is that within a sphere whose radius is about 0.4 of its atom's shortest bond.", "A label such as Ca1 counts that element's sites, in the structure's order.", "The values with spin–orbit coupling rest on a further run, with no atom moved and the spins started along c. All the others leave it out."], "caution": "Some of these results are doubtful; see the notes after them.", "structure": {"cell": {"a": 5.54, "b": 7.733, "c": 16.995}, "sites": [["Ca", "4g", 0, 0.2699, 0], ["Ca", "4i", 0, 0, 0.1855], ["Ca", "8l", 0, 0.23, 0.3548], ["In", "4j", 0.5, 0, 0.3147], ["Bi", "2b", 0, 0.5, 0.5]], "relaxed_in": "r²SCAN", "starting_structure": "a calculated one from the Alexandria database"}, "values": {"magnetic_order": "ferromagnetic", "kind_of_order_is_decided_in_this_method": false, "net_moment_μB_per_formula_unit": 1.56, "magnetisation_T": 0.05, "site_moments_μB": {"Ca1": 0.1, "Ca2": 0.09, "Ca3": 0.05}, "spin_polarisation_at_fermi_level_percent": -16, "with_spin_orbit": {"net_spin_moment_μB_per_formula_unit": 0.69}, "without_it_on_the_same_k_points": {"net_spin_moment_μB_per_formula_unit": 0.69}, "list_of_orders": [{"order": "parallel spins", "energy_meV_per_magnetic_atom": 0}, {"order": "no moments", "energy_meV_per_magnetic_atom": 10.6}]}, "ground_state": {"method": "r²SCAN", "program": "dft", "energy_above_hull_meV_per_atom": 111}, "notes_on_the_results": {"notes": ["By their coarse meshes of k-points, the list's energies can be several meV off.", "The polarisation is averaged over about 0.1 eV, and is negative since it favours the minority spin.", "The magnetic order is undecided, since a rougher run with opposed spins, which are slight within the atomic spheres, ended near or below parallel spins and wasn't followed up. The values are for the lowest of the other states. DFT often gives a metal weak moments that the real one lacks, so this one's may not be real.", "No state is clearly lower than this one, of those found from seven collinear starts. The list's distances and energies, per magnetic atom, are from rougher runs with fewer k-points, on the structure relaxed from parallel spins. With the full k-points, and relaxed only where that promised a gain, the best other state lies 8.4 meV per magnetic atom higher. Most of the moment lies outside the spheres of the atoms that count as magnetic, so these energies aren't couplings between those atoms' spins. One rougher run, whose opposed spins are slight within the atomic spheres, ended 0.5 meV per magnetic atom above parallel spins, and isn't counted among the other states. So parallel spins may lead by less or not at all. The atoms that count as magnetic here are half of the Ca.", "Its states at the Fermi level have no value with spin–orbit coupling, since the ground state and the further runs with it and without it don't all have the same net moment, which may or may not be the coupling's doing."]}}